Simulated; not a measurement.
{"formula": "Ti2Co", "space_group": "I4/mmm", "property": "magnetic moments under pressure", "method": {"name": "r²SCAN, from cells of slightly less and more volume with the shape and atoms relaxed, at 0 K", "program": "dft", "known_error": "In our tests of r²SCAN on three strongly magnetic metals, the net moment's fall with pressure was within 12% of the measured one in two of them, but three times too small in YFe₂, and in 29 crystals whose d ln m/d ln V was 1 or more, another meta-GGA found no magnetic order in half, and typically differed by a factor of two in the rest."}, "notes": ["The remaining notes are on the crystal's structure and ground state.", "r²SCAN puts the magnetic metals Cr, Fe and Co too low in energy beside many of their compounds, so one that has been made can seem unstable, most of all where that element is among its competing phases.", "r²SCAN can give a metal moments that are too large, or that the real one lacks, and can choose the wrong order."], "caution": "The crystal's structure or ground state is in some doubt; see the notes after the results.", "structure": {"cell": {"a": 3.003, "c": 9.611}, "sites": [["Ti", "4e", 0, 0, 0.3452], ["Co", "2a", 0, 0, 0]], "relaxed_in": "r²SCAN", "starting_structure": "a calculated one from the Open Quantum Materials Database"}, "values": {"log_moment_slope_with_log_volume": 2.27, "hydrostatic_bulk_modulus_GPa": 138}, "ground_state": {"method": "r²SCAN", "program": "dft", "energy_above_hull_meV_per_atom": 14, "magnetic_order": "ferromagnetic"}, "notes_on_the_results": {"notes": ["With 2% less and more volume (steps of 0.02 in ln V), and the shape and atoms relaxed, in the same magnetic order, the pressure changes by +2.87 and −2.65 GPa, which is a bulk modulus of 138 GPa. Each 1% of volume changes a by 0.32% and c by 0.37%.", "The integral of the spin density's size, which is 0.67 μB per atom, changes by −4.56% when squeezed and by +4.52% when stretched, so d ln m/d ln V is 2.27. The net moment changes by −0.005 and +0.003 μB per formula unit.", "The remaining notes are on the crystal's structure and ground state.", "Learned potentials relaxed some other structures of this formula and put them higher, and DFT didn't calculate them, so one may still be lower."]}, "run_times": {"this_property": ["r²SCAN relaxation in a fixed cell, 5 runs (3 atoms, 6,561 k-points, spin-polarised): from 11 s to 19 s (both of those: 3 steps) on 16 vCPUs (AMD EPYC), summing to 68 s."]}}